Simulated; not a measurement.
{"formula": "K3SrNp2O9", "space_group": "P3m1", "property": "orbital make-up of the electronic states", "method": {"name": "r²SCAN+U (U = 1 eV on Np), with Löwdin's projections of the states", "program": "dft", "known_error": "We haven't tested it with a U on an f shell, and without a U another choice of orbitals often changes a share by 10 to 60% of itself, and typically moves a centre by 0.1 eV, or by 0.3 for an early metal's d and 0.7 for a metal's p."}, "notes": ["The DFT code projects the states on free atoms' orbitals, made orthogonal by Löwdin's method, and our own script averages over energy, so counts and shares are approximate.", "A shell's centre is the mean energy of the middle 80% of its filled states, over all its element's atoms, and its marks are the means around their 10% and 90% points. Its count includes its share of the bonds, so a formally empty shell has one too.", "What a shell has below the lowest energy that is counted, as in the 2s bands of N, O and F, is left out, so its count can be short.", "Energies are from the valence-band top, and states are counted down to −12 eV, or −17 for K 3p. A shell may have gaps between its marks, so its centre is a mean and needn't be a level. Weight in a distant band can pull a mark far out, and the centre too.", "The U lowers the filled states of the shell that it acts on and raises the empty ones, so these figures depend on its size.", "In reality the 5f states of Np are much changed by spin–orbit coupling and by correlation, which are left out, so their figures are only a rough guide.", "The shares of the highest filled and the lowest empty state are means over any states that are degenerate with them. Those within 0.3 eV can differ, since a flatter band nearby can outweigh that state.", "The rest of the states lies in shells that aren't named, such as most elements' outer s, or in no orbital, as between the atoms. Most metals' empty p shells aren't projected on, so their neighbours' counts and shares take in part of that weight.", "The empty d shell of Sr is projected on for the shares, and not for the counts.", "The d shells of Sr and Np are wide enough to take in part of the neighbours' states, so their weight in the filled states can be too high.", "The remaining notes are on the crystal's structure and ground state.", "The ground state's moments on neptunium are the spins alone, without the orbital moments that spin–orbit coupling brings. The real moments on neptunium, and their order, may be quite different, or they may vanish.", "With spin–orbit coupling a gap in r²SCAN+U is usually too narrow, so it needn't be nearer the real one than the gap without.", "r²SCAN+U can choose the wrong magnetic order, or give one to a crystal that really has none.", "With a U, an order of the f orbitals can distort a crystal far more than it really does."], "caution": "The crystal's structure or ground state is in some doubt; see the notes after the results.", "values": {"filled_shells": {"K 3p": {"electrons_per_atom": 6.0, "centre_eV": -11.95, "lower_mark_eV": -12.1, "upper_mark_eV": -11.8}, "Np 6d": {"electrons_per_atom": 1.7, "centre_eV": -3.01, "lower_mark_eV": -3.7, "upper_mark_eV": -2.0}, "Np 5f": {"electrons_per_atom": 3.5, "centre_eV": -1.63, "lower_mark_eV": -2.8, "upper_mark_eV": -0.1}, "O 2p": {"electrons_per_atom": 4.7, "centre_eV": -1.8, "lower_mark_eV": -3.4, "upper_mark_eV": -0.3}}, "shares_within_0.3_eV_of_the_valence_band_top_percent": {"O 2p": 71, "Np 5f": 22, "Sr 4d": 1, "the rest": 6}, "shares_within_0.3_eV_of_the_conduction_band_bottom_percent": {"Np 5f": 100}, "shares_of_the_highest_filled_state_percent": {"O 2p": 85, "Np 5f": 8, "Np 6d": 1, "the rest": 6}, "shares_of_the_lowest_empty_state_percent": {"Np 5f": 100}, "other_spins_edge_below_the_valence_band_top_eV": 0.01, "other_spins_edge_above_the_conduction_band_bottom_eV": 0.06, "top_and_bottom_have_opposite_spins": false}, "structure": {"cell": {"a": 6.137, "c": 7.579}, "sites": [["K", "1a", 0, 0, 0], ["K", "1b", "1/3", "2/3", 0.3295], ["K", "1c", "2/3", "1/3", 0.6494], ["Sr", "1a", 0, 0, 0.4927], ["Np", "1b", "1/3", "2/3", 0.8364], ["Np", "1c", "2/3", "1/3", 0.1539], ["O", "3d", 0.1831, 0.8169, 0.6882], ["O", "3d", 0.4955, 0.5045, 0.991], ["O", "3d", 0.8185, 0.1815, 0.3016]], "relaxed_in": "r²SCAN+U (U = 1 eV on Np)", "starting_structure": "a calculated one from the Alexandria database"}, "ground_state": {"method": "r²SCAN+U", "program": "dft", "energy_above_hull_meV_per_atom": 70, "magnetic_order": "ferromagnetic", "kind_of_order_is_decided_in_this_method": false}, "notes_on_the_results": {"notes": ["The highest energy at which K 3p holds most of the states is −11.73 eV, and the next band begins 7.75 eV above that.", "The remaining notes are on the crystal's structure and ground state.", "The crystal's relaxation began in space group P-3m1 with 15 atoms in the primitive cell, and didn't keep that symmetry.", "The magnetic order is undecided, since the lowest states are too close to rank with confidence.", "The electrons with a U may settle in several states, and this is the lowest that a search found in this cell."]}, "run_times": {"this_property": ["r²SCAN+U single point with density of states, 2 runs (15 atoms, 100 k-points, 968-point k-mesh for the density of states, spin-polarised): 1.7 to 2.0 min each on 16 vCPUs (Intel Xeon).", "Of these, the runs added for the analysis of the shells (methods run: r²SCAN+U) used 31 vCPU-minutes.", "Of these, the runs added for the analysis of the band edges (methods run: r²SCAN+U) used 27 vCPU-minutes.", "A calculation may also rest on runs that weren't added for it."]}}